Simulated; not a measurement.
{"formula": "AlSiO3", "space_group": "P-31m", "property": "point defect", "of": {"defect": "interstitial H"}, "method": {"name": "DD-RSH-CAM supercell at one k-point, with the atoms held where r²SCAN left them after a search in PBEsol, and corrected for its size", "program": "VASP 6.6.1, with our DFT code for the band gap and the permittivities, and pydefect 0.10.1 for the correction", "known_error": "Hydrogen's levels were 0.13 eV from measured ones on average in eight semiconductors, though in wide gaps it came out deep where a shallow state is also seen."}, "notes": ["Charges from +1 to −3 were calculated, in a supercell of 80 atoms whose images lie 9.9 Å apart. There, at one mean-value k-point, away from Γ, VASP relaxed 20 defect structures with PBEsol, and then, with r²SCAN, the best at each charge that the defect held. A relaxation stops, often at its first step in the second functional, once it is predicted to gain under 4 meV more in the first or 8 meV in the second, and that gain is counted. One that runs out of steps may have up to 50 meV left. The size correction (after Kumagai and Oba) uses a static permittivity of 6.7 to 6.8 by axis.", "A charge more negative than −1 would be unusual for this defect, and isn't counted. Its last electrons may be trapped on the host's atoms beside it.", "Each charge's spin was chosen at a k-point that splits degenerate levels, and in PBEsol unless another came close there, so a higher one may be the true one. Only its likeliest places were calculated, so a lower one may have been missed. Only the nearest neighbours are listed, so longer bonds may be left out.", "In our tests on nine oxides of Zn, Cd or main-group metals, DD-RSH-CAM's gap was always wider than the measured one, by 0.7 eV on average. So this gap may be too wide, and levels may lie nearer one edge or both than is given.", "The remaining notes are on the crystal's structure and ground state.", "The gap in r²SCAN is typically 20 to 30% too narrow, by our tests."], "caution": "Some of these results are doubtful; see the notes after them.", "structure": {"cell": {"a": 4.712, "c": 5.587}, "sites": [["Al", "2c", "1/3", "2/3", 0], ["Si", "2e", 0, 0, 0.292], ["O", "6k", 0.33, 0, 0.1871]], "relaxed_in": "r²SCAN", "starting_structure": "a calculated one from the Alexandria database"}, "values": {"host_band_gap_eV": 8.77, "stable_charges": [1, -1], "further_charges_may_be_stable": true, "transition_levels": [{"charges": "+1/-1", "above_valence_band_eV": 5.01, "below_conduction_band_eV": 3.76}]}, "ground_state": {"method": "r²SCAN", "program": "our DFT code", "energy_above_hull_meV_per_atom": 82, "magnetic_order": "none"}, "notes_on_the_results": {"notes": ["VASP then ran DD-RSH-CAM on five of the defect's structures and on the perfect cell, with the atoms held. Those are the states that were stable in r²SCAN or might become so, and the hybrid hasn't tested any other charge. The valence-band top is the perfect cell's highest level, moved by r²SCAN's step from its k-point to the true top, and the gap of 8.8 eV is DD-RSH-CAM's by our DFT code. DD-RSH-CAM's share of exact exchange falls from 100% at short range to 34% at long range, which is the inverse of the crystal's electronic permittivity, and is half way between at 0.3 Å.", "As the Fermi level rises through the gap, the defect's charge seems to go from +1 to −1, then −2, then −3. (+1/−1) lies 5.01 eV above the valence-band top and 3.76 eV below the conduction-band bottom. It takes more than one electron at once (negative U), and there the charge 0 lies 0.47 eV higher. (−1/−2) isn't settled, and came out 8.27 eV above the valence-band top and 0.50 eV below the conduction-band bottom. (−2/−3) isn't settled, and came out 8.60 eV above the valence-band top and 0.17 eV below the conduction-band bottom.", "Counting from the valence-band top, the study from r²SCAN's energies, in HSE06's gap of 6.8 eV, has (+1/−1) at 3.68 eV. That puts (+1/−1) 3.13 eV below HSE06's conduction-band bottom.", "At a charge of +1, it has 1 O at 0.99 Å. At a charge of −1, it has 1 Si at 1.55 Å. At a charge of −2, with one unpaired electron and 50% of the atoms' spin on two Si, it has 1 Si at 1.54 Å. At a charge of −3, with two unpaired electrons and 50% of the atoms' spin on two Si, it has 1 Si at 1.52 Å.", "At a charge of −3, DD-RSH-CAM leaves a force of 0.7 eV/Å, net of any in the perfect cell, on an atom, so that state might gain up to some tenths of an eV by relaxing.", "That near the conduction-band bottom, and at so high a charge, (−2/−3) may not lie in the gap at all, given the error of the correction for the cell's size."]}, "run_times": {"this_property": ["Our DFT code, r²SCAN DFPT permittivity and Born charges with their ground state (10 atoms, 100 k-points, further k-points of its own for the field's response): 8 s on 4 vCPUs (Intel Xeon Platinum 8488C).", "Our DFT code, RPA@r²SCAN dielectric matrix at one q-point with its ground state (10 atoms, 2×2×2 k-mesh, 964 empty bands, 150 eV screening cutoff): 10 s on 16 vCPUs (AMD EPYC).", "Our DFT code, DD-RSH-CAM single point (10 atoms, 4×4×4 k-mesh): 7 s on 16 vCPUs (AMD EPYC).", "Our DFT code, DD-RSH-CAM's screened stand-in single point with band energies (10 atoms, 4×4×4 k-mesh, bands at 5 k-points): 13 s on 16 vCPUs (AMD EPYC).", "Our DFT code, r²SCAN single point (10 atoms, 100 k-points): 5 s on 4 vCPUs (AMD EPYC).", "Our DFT code, HSE06 single point with band energies (10 atoms, 4×4×4 k-mesh, bands at 5 k-points): 12 s on 16 vCPUs (AMD EPYC).", "Our DFT code, r²SCAN single point with band energies (10 atoms, 6×6×6 k-mesh, bands at 4 k-points): 6 s on 4 vCPUs (AMD EPYC).", "Our DFT code, r²SCAN DFPT Γ-point phonons, permittivity and Born charges with their ground state (10 atoms, 100 k-points, further k-points of its own for the field's response): 13 s on 16 vCPUs (AMD EPYC).", "pydefect, finite-size charge corrections, 26 runs: 2 to 4 s each on 4 vCPUs, summing to 76 s.", "Its runs, timed or not, include those on the perfect crystal, and the semilocal search for the defect's structures."]}}